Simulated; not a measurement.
{"material": "amorphous Si₇₇Ti₂₃ oxide", "family": "silicate glasses and oxynitrides", "design": {"base": "Si", "second": "Ti", "second_percent": 23, "third": null, "third_percent": 0, "fourth": null, "fourth_percent": 0, "nitrogen": 0}, "nominal_atomic_percent": {"O": 66.67, "Si": 25.67, "Ti": 7.67}, "method": "The learned potential PET-MAD-S 1.6 cooled 6 melts of about 102 atoms (starting temperature 4000 to 4400 K) at 89 to 97 K/ps, with its pressure corrected to DFT's, to 45% of their starting temperature, and then to 300 K in a few ps. r²SCAN+rVV10 then relaxed each glass's atoms and volume at 0 K. Springs kept the hot anions from pairing. So fast a quench leaves more disorder than a real glass has, and the composition may really crystallise or unmix. VASP then calculated the cells in r²SCAN+rVV10 at one k-point, without spin. A learned potential proposes how the ions follow a strain or a field, and directions in which it slides are pinned. That can leave one cell's modulus a fifth too high. The moduli are Voigt's averages, an upper bound. Neighbours are counted within 1.32 times the cation's usual distance to its three nearest anions, and their means are over the cations. The mean bond length averages each kind of bond's median. The formation energy is from the elements' crystals and molecules, with no correction. The electrons' responses are plain r²SCAN's. The spectrum is of independent electrons on a finer mesh, with the empty bands raised by HSE06's shift. Tauc's line is fitted where α is 30,000 to 200,000 per cm, and no gap is given where it ends well below the cells' lowest transitions. The index is at 633 nm, from ε∞ in a finite field, with that spectrum's dispersion.", "check_against_measurements": {"summary": "Against measurements on dense films and bulk glasses of oxides and oxynitrides, this method's mean error, and its root-mean-square error in a change, were: density 1% low and 5% (45 cases); Young's modulus 18% low and 21% (29 cases); index 1% high and 3% (34 cases); dielectric constant κ 3% low and 37% (76 cases); Tauc gap 13% low and 23% (31 cases, and 1 with no value). Over amorphous materials of all sorts, they were 1% high and 2% for 50 bond lengths, and 1% high and 13% for 53 coordination numbers. No formation energy or thermal conductivity was compared.", "properties": {"density": {"bar": "met", "least_change_taken_as_resolved": "12%"}, "Young's modulus": {"bar": "missed, with an error in a change of 21% (23% among films), against a bar of 11% and 64% for predicting no change", "least_change_taken_as_resolved": "26%"}, "refractive index": {"bar": "missed, with an error in a change of 4.1% among films, against a bar of 3.5% and 19% for predicting no change", "least_change_taken_as_resolved": "7%"}, "dielectric constant κ": {"bar": "missed, with an error in a change of 37% (45% among films), against a bar of 15% and 90% for predicting no change", "least_change_taken_as_resolved": "57%"}, "Tauc gap": {"bar": "missed, with an error in a change of 23%, against a bar of 9% and 39% for predicting no change", "least_change_taken_as_resolved": "26%"}, "mean bond length": {"bar": "missed, with an error in a change of 2.7% among films, against a bar of 2% and 22% for predicting no change", "least_change_taken_as_resolved": "4%"}, "mean coordination number": {"bar": "missed, with an error in a change of 13% (15% among films), against a bar of 10% and 69% for predicting no change", "least_change_taken_as_resolved": "17%"}}}, "density_g_per_cm3": {"mean": 2.448, "standard_error": 0.047, "cells": 6}, "youngs_modulus_gpa": {"mean": 62.011, "standard_error": 4.07, "cells": 6}, "refractive_index": {"mean": 1.61, "standard_error": 0.018, "cells": 4}, "static_dielectric_constant": {"mean": 5.266, "standard_error": 0.329, "cells": 4}, "tauc_gap_ev": {"mean": 5.004, "standard_error": 0.114, "cells": 4}, "mean_coordination": {"mean": 4.153, "standard_error": 0.018, "cells": 6}, "mean_bond_length_angstrom": {"mean": 1.674, "standard_error": 0.002, "cells": 6}, "formation_energy_ev_per_atom": {"mean": -3.026, "standard_error": 0.004, "cells": 6}, "neighbours": {"O": {"Si": {"number": 1.539, "median_distance_angstrom": 1.62}, "Ti": {"number": 0.537, "median_distance_angstrom": 1.83}}, "Si": {"O": {"number": 4.006, "median_distance_angstrom": 1.62}}, "Ti": {"O": {"number": 4.638, "median_distance_angstrom": 1.83}}}, "spectrum": {"note": "Near and below the gap it includes the defect states that so fast a quench leaves.", "photon_energy_ev": [4.0, 4.5, 5.0, 5.5, 6.0, 6.5, 7.0, 7.5, 8.0], "epsilon_2": [0.0, 0.0, 0.031, 0.305, 1.079, 1.513, 1.407, 1.4, 1.346]}, "notes_on_the_results": {"remarks": ["HSE06's highest filled and lowest empty levels at Γ, which may be a defect's, lie 4.84, 4.71, 4.74, 5.25 eV apart in the cells. It puts the six levels on each side of the gap 1.32 eV further apart, on average, than r²SCAN does.", "Tauc's line is fitted to the cells' mean r²SCAN spectrum of independent electrons, raised by that much, where α is 30,000 to 200,000 cm⁻¹. α first reaches 10,000 cm⁻¹ at 5.15 eV and 100,000 cm⁻¹ at 5.75 eV.", "The cells' own indices are 1.590, 1.664, 1.591, 1.593, and those cells' mean density is 2.476 g/cm³."]}, "run_times": ["melt and quench on the learned potential PET-MAD-S 1.6, 6 runs (99 to 102 atoms): 3,353 to 4,673 s each on 4 vCPUs (AMD EPYC, Intel Xeon).", "r²SCAN+rVV10 relaxation in VASP, 6 runs (99 to 102 atoms): 381 to 1,755 s each on 16 vCPUs (AMD EPYC, Intel Xeon).", "r²SCAN response to a field in VASP, 4 runs (99 to 102 atoms): 995 to 2,394 s each on 16 vCPUs (AMD EPYC, Intel Xeon).", "r²SCAN response to a field in VASP (again, by damped steps, as the Born charges had missed their sum rule), 3 runs (99 to 102 atoms): 1,515 to 1,678 s each on 16 vCPUs (AMD EPYC, Intel Xeon).", "r²SCAN+rVV10 force constants in VASP, 4 runs (99 to 102 atoms): 437 to 678 s each on 16 vCPUs (AMD EPYC, Intel Xeon).", "r²SCAN+rVV10 elastic constants in VASP, 6 runs (99 to 102 atoms): 822 to 1,433 s each on 16 vCPUs (AMD EPYC, Intel Xeon).", "HSE06 levels in VASP, 4 runs (99 to 102 atoms): 139 to 285 s each on 16 vCPUs (AMD EPYC, Intel Xeon).", "r²SCAN optical spectrum in VASP, 4 runs (99 to 102 atoms): 468 to 676 s each on 16 vCPUs (AMD EPYC, Intel Xeon)."]}